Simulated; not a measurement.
{"material": "amorphous Al₀.₆Si₀.₄O₀.₃₈N₀.₈₈ on GaSb", "family": "amorphous insulators on silicon, germanium and other cubic channels", "design": {"channel": "GaSb", "host": "Al", "guest": "Si", "share": 0.4, "nitrogen": 0.7}, "what": "one periodic stack of amorphous Al₀.₆Si₀.₄O₀.₃₈N₀.₈₈ and GaSb(001), with two interfaces", "formula": "Al54Ga48N86O36Sb40Si36", "method": "A stack is periodic, with two abrupt interfaces on GaSb(001), and has no native oxide, interlayer, hydrogen or fixed charge. Both of the channel's faces end in Ga. The insulator has just enough extra anions to take the electrons of the faces' cut bonds. The insulator was melted and quenched between the faces by the learned potential PET-MAD, with every mass set to 25 u, under restraints that keep the channel whole, its back bonds free of anions, the anions apart and the film unpolarised. Then r²SCAN relaxed it for up to about eight steps at one k-point, with the channel's inner planes held, and lined up the two sides by the potentials at their atoms. The insulator's edges are medians over 6 cells of the glass alone, which PET-MAD quenched and r²SCAN relaxed. They are from PBE0 with 1/ε∞ of exact exchange, in one snapshot of PET-MAD's zero-point and 300 K vibrations. The channel's edges are HSE06's at r²SCAN's lattice, with the valence edge raised as spin–orbit coupling raises r²SCAN's. The code is our DFT code, but for the channel's lattice and spin–orbit shift and the glass's ε∞, which are VASP's.", "check_against_measurements": {"summary": "This method failed its check, against internal photoemission from one group on 12 channels and photoemission from seven groups on silicon. Between channels, a change in the insulator's conduction edge over the channel's valence edge was 0.68 eV off (root mean square), where 0.5 was allowed and predicting no change gives 0.70. A change of insulator was 0.69 eV off for electrons, against 0.64, and 0.87 for holes, against 0.92. Without silica, both were about twice as far off as predicting no change. Against internal photoemission, the conduction edges of insulators other than silica lay 0.5 eV too low on silicon, on average, and 0.5 eV too high on germanium. Barriers for holes were 0.7 eV too high on average, and Al₂O₃'s and HfO₂'s on silicon 0.9 to 2.3 eV too high. Nine of the alloy channels weren't compared, SiGe among them. The channel's gap, which the barrier for electrons subtracts, is unchecked, as are the density, the permittivity and the bonds.", "properties": {}}, "caveats": ["The potential feels no long-range field, and it sets where the ions near the interface end up, and so the interface's dipole. Melting eight pairs again in r²SCAN moved their mean barriers by up to 0.7 eV, and the standard errors leave that out.", "A stack has a gap if r²SCAN gives it over 0.3 eV at its one k-point. The others are averaged in, and the mean is unsound if they are the majority.", "By our own rule, a cell is partly crystallised if its cations' strongest Bragg peak is over half a perfect crystal's. Glassy ones have 0.15 to 0.4 of it, and some lie between.", "The hybrid's gaps of these glasses can miss those of real films by about 2 eV either way. Silica's is 9.9 eV against a measured 8.9 (Afanas'ev and Stesmans, 2000)."], "this_stack": {"electron_barrier_ev": 1.578, "hole_barrier_ev": 2.872, "r2scan_gap_at_one_k_point_ev": 0.079}, "mean_of_all_stacks": {"electron_barrier_ev": 2.067, "hole_barrier_ev": 2.385, "percent_with_a_gap": 70.0}, "partly_crystallised": false, "strongest_bragg_peak_of_the_cations": 0.15, "mean_atom_of_the_channel_faces": {"bonds_to_insulator_anions": 1.812, "bonds_to_insulator_cations": 0.312, "bonds_along_the_face": 0.125, "share_with_under_four_bonds": 0.125}, "largest_force_left_ev_angstrom": 0.051, "quench_ps": 13.8, "structure_from_learned_potential": {"lattice_angstrom": [[12.272, 0.0, 0.0], [0.0, 12.272, 0.0], [0.0, 0.0, 34.328]], "sites_fractional": [["Ga", 0.0052, 0.9807, 0.447], ["Ga", 0.2507, 0.3036, 0.4589], ["Ga", 0.9736, 0.4907, 0.4396], ["Ga", 0.2644, 0.7628, 0.4535], ["Ga", 0.5142, 0.0675, 0.4556], ["Ga", 0.7443, 0.2012, 0.4607], ["Ga", 0.5367, 0.5369, 0.4535], ["Ga", 0.7322, 0.7508, 0.4347], ["Sb", 0.1163, 0.3688, 0.4027], ["Sb", 0.3712, 0.1573, 0.4069], ["Sb", 0.133, 0.8652, 0.4019], ["Sb", 0.3833, 0.6291, 0.4061], ["Sb", 0.6378, 0.3724, 0.4119], ["Sb", 0.8689, 0.1108, 0.4055], ["Sb", 0.6029, 0.8936, 0.4024], ["Sb", 0.8759, 0.6353, 0.3961], ["Ga", 0.9922, 0.238, 0.3587], ["Ga", 0.2581, 0.0079, 0.361], ["Ga", 0.0059, 0.7547, 0.3547], ["Ga", 0.2509, 0.5024, 0.3604], ["Ga", 0.5082, 0.2612, 0.3606], ["Ga", 0.7437, 0.9953, 0.3582], ["Ga", 0.5009, 0.7527, 0.358], ["Ga", 0.7452, 0.4956, 0.3592], ["Sb", 0.125, 0.125, 0.3128], ["Sb", 0.375, 0.375, 0.3128], ["Sb", 0.125, 0.625, 0.3128], ["Sb", 0.375, 0.875, 0.3128], ["Sb", 0.625, 0.125, 0.3128], ["Sb", 0.875, 0.375, 0.3128], ["Sb", 0.625, 0.625, 0.3128], ["Sb", 0.875, 0.875, 0.3128], ["Ga", 0.0, 0.0, 0.2681], ["Ga", 0.25, 0.25, 0.2681], ["Ga", 0.0, 0.5, 0.2681], ["Ga", 0.25, 0.75, 0.2681], ["Ga", 0.5, 0.0, 0.2681], ["Ga", 0.75, 0.25, 0.2681], ["Ga", 0.5, 0.5, 0.2681], ["Ga", 0.75, 0.75, 0.2681], ["Sb", 0.125, 0.375, 0.2234], ["Sb", 0.375, 0.125, 0.2234], ["Sb", 0.125, 0.875, 0.2234], ["Sb", 0.375, 0.625, 0.2234], ["Sb", 0.625, 0.375, 0.2234], ["Sb", 0.875, 0.125, 0.2234], ["Sb", 0.625, 0.875, 0.2234], ["Sb", 0.875, 0.625, 0.2234], ["Ga", 0.0, 0.25, 0.1787], ["Ga", 0.25, 0.0, 0.1787], ["Ga", 0.0, 0.75, 0.1787], ["Ga", 0.25, 0.5, 0.1787], ["Ga", 0.5, 0.25, 0.1787], ["Ga", 0.75, 0.0, 0.1787], ["Ga", 0.5, 0.75, 0.1787], ["Ga", 0.75, 0.5, 0.1787], ["Sb", 0.125, 0.125, 0.1341], ["Sb", 0.375, 0.375, 0.1341], ["Sb", 0.125, 0.625, 0.1341], ["Sb", 0.375, 0.875, 0.1341], ["Sb", 0.625, 0.125, 0.1341], ["Sb", 0.875, 0.375, 0.1341], ["Sb", 0.625, 0.625, 0.1341], ["Sb", 0.875, 0.875, 0.1341], ["Ga", 0.0001, 0.0018, 0.0881], ["Ga", 0.2505, 0.2561, 0.0885], ["Ga", 0.9994, 0.4974, 0.0898], ["Ga", 0.2561, 0.75, 0.0903], ["Ga", 0.4956, 0.0043, 0.0899], ["Ga", 0.7627, 0.2427, 0.0874], ["Ga", 0.4963, 0.509, 0.0876], ["Ga", 0.7443, 0.755, 0.0887], ["Sb", 0.1288, 0.3859, 0.0435], ["Sb", 0.3641, 0.1206, 0.0462], ["Sb", 0.1463, 0.8895, 0.0478], ["Sb", 0.375, 0.642, 0.04], ["Sb", 0.6326, 0.3805, 0.0478], ["Sb", 0.8922, 0.1252, 0.0393], ["Sb", 0.6095, 0.8725, 0.0463], ["Sb", 0.8818, 0.6319, 0.0467], ["Ga", 0.0603, 0.2306, 0.9934], ["Ga", 0.2419, 0.998, 0.9864], ["Ga", 0.0453, 0.7384, 0.0082], ["Ga", 0.1855, 0.5805, 0.0105], ["Ga", 0.5203, 0.2244, 0.0118], ["Ga", 0.7224, 0.0153, 0.0065], ["Ga", 0.4477, 0.802, 0.9895], ["Ga", 0.7732, 0.4884, 0.0036], ["Al", 0.3486, 0.7444, 0.8878], ["Al", 0.7278, 0.5455, 0.8187], ["N", 0.0949, 0.3684, 0.5997], ["Al", 0.8031, 0.3222, 0.5417], ["N", 0.6483, 0.0952, 0.4782], ["N", 0.5056, 0.611, 0.7363], ["Al", 0.9946, 0.8873, 0.8353], ["Si", 0.0435, 0.1578, 0.7064], ["N", 0.0053, 0.2426, 0.6665], ["N", 0.9012, 0.4456, 0.5516], ["N", 0.2164, 0.8781, 0.8083], ["Al", 0.3673, 0.2971, 0.5998], ["O", 0.6704, 0.6547, 0.5389], ["N", 0.845, 0.5742, 0.6994], ["O", 0.3359, 0.1118, 0.9191], ["Si", 0.7333, 0.1125, 0.5886], ["O", 0.1045, 0.08, 0.4644], ["Al", 0.4093, 0.6752, 0.5169], ["N", 0.8936, 0.2631, 0.586], ["N", 0.7341, 0.2398, 0.9221], ["Al", 0.011, 0.5257, 0.8772], ["Al", 0.8352, 0.5668, 0.6447], ["Al", 0.9482, 0.1081, 0.7918], ["Si", 0.6022, 0.6656, 0.6205], ["Al", 0.5742, 0.1721, 0.7905], ["N", 0.5846, 0.0653, 0.9182], ["Al", 0.2492, 0.0464, 0.5797], ["N", 0.3841, 0.4423, 0.6982], ["N", 0.5236, 0.4906, 0.9147], ["Si", 0.1603, 0.7816, 0.8381], ["Al", 0.0049, 0.5975, 0.6914], ["Al", 0.3937, 0.9181, 0.523], ["Si", 0.985, 0.3836, 0.6802], ["Al", 0.5533, 0.5169, 0.775], ["Al", 0.2284, 0.9649, 0.8844], ["Al", 0.4082, 0.8152, 0.599], ["O", 0.5901, 0.5015, 0.8255], ["N", 0.6323, 0.4118, 0.7069], ["Si", 0.4614, 0.3887, 0.9391], ["O", 0.4377, 0.8413, 0.7924], ["Si", 0.1865, 0.5329, 0.5041], ["Si", 0.4011, 0.347, 0.8], ["Si", 0.9687, 0.2841, 0.7535], ["O", 0.3337, 0.4073, 0.941], ["Al", 0.2447, 0.4827, 0.6768], ["Al", 0.4849, 0.4675, 0.8617], ["Al", 0.1396, 0.8907, 0.5173], ["Al", 0.605, 0.0792, 0.5291], ["N", 0.461, 0.2966, 0.5248], ["Si", 0.7811, 0.657, 0.733], ["O", 0.3229, 0.2156, 0.7265], ["N", 0.1503, 0.7454, 0.6608], ["Al", 0.7685, 0.7838, 0.8012], ["Si", 0.5657, 0.7164, 0.7125], ["N", 0.5199, 0.8513, 0.7198], ["N", 0.3882, 0.9379, 0.9747], ["Al", 0.7556, 0.276, 0.8037], ["N", 0.861, 0.7266, 0.7647], ["N", 0.6462, 0.8816, 0.8032], ["O", 0.9607, 0.6463, 0.642], ["O", 0.3562, 0.0134, 0.6989], ["Al", 0.9826, 0.1441, 0.5732], ["O", 0.9033, 0.863, 0.9076], ["O", 0.45, 0.3323, 0.8446], ["Al", 0.2471, 0.2166, 0.8527], ["Al", 0.8296, 0.7623, 0.8743], ["Si", 0.6274, 0.1886, 0.9492], ["Si", 0.2767, 0.685, 0.6546], ["Si", 0.6301, 0.9148, 0.6126], ["O", 0.8209, 0.2751, 0.4953], ["Al", 0.4333, 0.1098, 0.7272], ["N", 0.7015, 0.236, 0.7541], ["Al", 0.7498, 0.9775, 0.8278], ["N", 0.5209, 0.5677, 0.5981], ["N", 0.5638, 0.7954, 0.6062], ["O", 0.5795, 0.9774, 0.6528], ["N", 0.3439, 0.4364, 0.5719], ["N", 0.1565, 0.5643, 0.5522], ["Si", 0.1386, 0.129, 0.5059], ["Si", 0.4764, 0.6285, 0.9222], ["Al", 0.4267, 0.0015, 0.9272], ["O", 0.626, 0.6597, 0.4605], ["Al", 0.1948, 0.4713, 0.5902], ["Si", 0.8652, 0.8342, 0.953], ["Al", 0.1402, 0.2504, 0.6297], ["N", 0.5103, 0.0504, 0.7684], ["N", 0.2154, 0.0727, 0.7652], ["Si", 0.2072, 0.1411, 0.932], ["Al", 0.856, 0.258, 0.6372], ["N", 0.1041, 0.2542, 0.7406], ["N", 0.1191, 0.1091, 0.6061], ["Al", 0.7822, 0.1105, 0.7418], ["N", 0.4869, 0.686, 0.8742], ["Al", 0.0311, 0.7665, 0.6326], ["O", 0.9971, 0.4885, 0.8257], ["O", 0.0033, 0.8859, 0.4954], ["N", 0.2546, 0.6616, 0.498], ["O", 0.7598, 0.8092, 0.486], ["N", 0.0903, 0.4721, 0.6838], ["N", 0.7146, 0.0325, 0.707], ["N", 0.1055, 0.0437, 0.6907], ["O", 0.7566, 0.0323, 0.8771], ["Si", 0.9601, 0.3875, 0.591], ["Al", 0.8575, 0.3313, 0.929], ["Al", 0.6634, 0.9006, 0.6957], ["N", 0.8175, 0.4738, 0.9515], ["Al", 0.3088, 0.8074, 0.7768], ["N", 0.9061, 0.6619, 0.5292], ["Si", 0.59, 0.2936, 0.7289], ["Si", 0.8605, 0.9187, 0.6002], ["O", 0.3553, 0.8945, 0.8938], ["Al", 0.7949, 0.6873, 0.5669], ["N", 0.7361, 0.6311, 0.6137], ["Al", 0.6315, 0.1087, 0.6719], ["Si", 0.2269, 0.2119, 0.7614], ["N", 0.9944, 0.2965, 0.9507], ["Al", 0.0509, 0.8947, 0.9241], ["O", 0.8144, 0.0586, 0.7913], ["Si", 0.0719, 0.3416, 0.9116], ["Al", 0.6282, 0.7501, 0.5026], ["O", 0.3399, 0.4991, 0.8636], ["Si", 0.3769, 0.1788, 0.5239], ["O", 0.0389, 0.0132, 0.811], ["N", 0.9928, 0.8365, 0.9707], ["O", 0.6529, 0.407, 0.5513], ["O", 0.0606, 0.525, 0.4871], ["Si", 0.1782, 0.7338, 0.7106], ["O", 0.5598, 0.6399, 0.6683], ["N", 0.2762, 0.4298, 0.4923], ["N", 0.4515, 0.062, 0.5124], ["N", 0.6429, 0.1407, 0.9947], ["N", 0.0593, 0.6902, 0.7305], ["Si", 0.9256, 0.3806, 0.8349], ["N", 0.9448, 0.3648, 0.8832], ["Si", 0.5332, 0.9129, 0.7734], ["N", 0.6984, 0.754, 0.7134], ["N", 0.9089, 0.6285, 0.8921], ["Si", 0.9279, 0.5356, 0.5151], ["N", 0.9808, 0.8996, 0.6255], ["Al", 0.5931, 0.5392, 0.5511], ["N", 0.6783, 0.2054, 0.5553], ["Si", 0.5747, 0.2986, 0.5601], ["O", 0.8658, 0.4917, 0.476], ["Si", 0.2159, 0.6879, 0.5481], ["O", 0.2983, 0.6631, 0.7778], ["Al", 0.8871, 0.8054, 0.5153], ["N", 0.5032, 0.2965, 0.7695], ["O", 0.7549, 0.8998, 0.6319], ["N", 0.7959, 0.7104, 0.9546], ["N", 0.4873, 0.8008, 0.51], ["N", 0.6646, 0.1908, 0.8314], ["Si", 0.9931, 0.7167, 0.7715], ["N", 0.1937, 0.1581, 0.9815], ["N", 0.7296, 0.6822, 0.8397], ["N", 0.5187, 0.2775, 0.9568], ["N", 0.1059, 0.8667, 0.874], ["N", 0.7492, 0.9238, 0.9583], ["Al", 0.3184, 0.5877, 0.8232], ["N", 0.3696, 0.784, 0.6497], ["N", 0.5382, 0.7101, 0.9573], ["N", 0.1571, 0.0033, 0.931], ["N", 0.6378, 0.0126, 0.5776], ["N", 0.2577, 0.1982, 0.4994], ["N", 0.8512, 0.8686, 0.8342], ["N", 0.2792, 0.5612, 0.6286], ["O", 0.2694, 0.8793, 0.4921], ["N", 0.1247, 0.4732, 0.9061], ["Si", 0.8452, 0.5964, 0.9331], ["N", 0.3453, 0.9321, 0.5748], ["N", 0.6704, 0.8374, 0.895], ["Si", 0.6899, 0.9659, 0.9132], ["Al", 0.663, 0.7745, 0.9452], ["N", 0.2825, 0.2944, 0.6443], ["N", 0.2318, 0.0727, 0.8475], ["N", 0.4786, 0.533, 0.5118], ["N", 0.9063, 0.3737, 0.7239], ["O", 0.3309, 0.1728, 0.5711], ["N", 0.3478, 0.6845, 0.5687], ["N", 0.8919, 0.4157, 0.6405], ["Al", 0.2198, 0.9927, 0.7199], ["N", 0.8339, 0.8326, 0.5642], ["Si", 0.389, 0.4226, 0.5226], ["O", 0.5106, 0.2929, 0.6013], ["Al", 0.6835, 0.1602, 0.8809], ["O", 0.7297, 0.1725, 0.6359], ["Al", 0.3583, 0.5683, 0.7421], ["O", 0.7928, 0.41, 0.8251], ["Al", 0.2706, 0.5142, 0.9107], ["Al", 0.3785, 0.2945, 0.6866], ["Al", 0.6033, 0.7598, 0.8551], ["O", 0.0396, 0.1834, 0.5289], ["N", 0.3375, 0.6418, 0.9291], ["Al", 0.3868, 0.8709, 0.6929], ["N", 0.9334, 0.1466, 0.7387], ["N", 0.2764, 0.2763, 0.8023], ["N", 0.9258, 0.2666, 0.8024], ["O", 0.1684, 0.0229, 0.5353], ["Al", 0.0663, 0.0099, 0.6413], ["N", 0.5226, 0.2036, 0.6951], ["N", 0.0411, 0.7514, 0.8138], ["Al", 0.7736, 0.453, 0.7246], ["N", 0.3961, 0.4848, 0.7878], ["N", 0.1692, 0.2439, 0.8987], ["N", 0.8626, 0.0554, 0.5862], ["Al", 0.5212, 0.5066, 0.6929], ["N", 0.2472, 0.6898, 0.8533], ["N", 0.2564, 0.8431, 0.726], ["N", 0.2689, 0.6264, 0.7021], ["Si", 0.3841, 0.5622, 0.5938], ["N", 0.719, 0.5516, 0.7638], ["Si", 0.1881, 0.0112, 0.8077], ["O", 0.1407, 0.7933, 0.5551]]}, "structure_after_r2scan": {"lattice_angstrom": [[12.272, 0.0, 0.0], [0.0, 12.272, 0.0], [0.0, 0.0, 34.328]], "sites_fractional": [["Ga", 0.9997, 0.9683, 0.4445], ["Ga", 0.247, 0.2892, 0.4552], ["Ga", 0.9674, 0.482, 0.4367], ["Ga", 0.2604, 0.7501, 0.4509], ["Ga", 0.5117, 0.0556, 0.4521], ["Ga", 0.7396, 0.1923, 0.4581], ["Ga", 0.5328, 0.5275, 0.451], ["Ga", 0.7278, 0.7436, 0.4335], ["Sb", 0.1107, 0.361, 0.4014], ["Sb", 0.373, 0.1549, 0.4052], ["Sb", 0.1327, 0.8588, 0.4004], ["Sb", 0.3811, 0.6224, 0.4045], ["Sb", 0.6376, 0.3669, 0.4114], ["Sb", 0.8667, 0.1023, 0.4046], ["Sb", 0.5994, 0.8879, 0.4017], ["Sb", 0.8751, 0.634, 0.3958], ["Ga", 0.9873, 0.2322, 0.3578], ["Ga", 0.2557, 0.0066, 0.3606], ["Ga", 0.0037, 0.7527, 0.3537], ["Ga", 0.2461, 0.4971, 0.3599], ["Ga", 0.5092, 0.2614, 0.3593], ["Ga", 0.7403, 0.9919, 0.3572], ["Ga", 0.4971, 0.7486, 0.3569], ["Ga", 0.7439, 0.494, 0.3589], ["Sb", 0.125, 0.125, 0.3128], ["Sb", 0.375, 0.375, 0.3128], ["Sb", 0.125, 0.625, 0.3128], ["Sb", 0.375, 0.875, 0.3128], ["Sb", 0.625, 0.125, 0.3128], ["Sb", 0.875, 0.375, 0.3128], ["Sb", 0.625, 0.625, 0.3128], ["Sb", 0.875, 0.875, 0.3128], ["Ga", 0.0, 0.0, 0.2681], ["Ga", 0.25, 0.25, 0.2681], ["Ga", 0.0, 0.5, 0.2681], ["Ga", 0.25, 0.75, 0.2681], ["Ga", 0.5, 0.0, 0.2681], ["Ga", 0.75, 0.25, 0.2681], ["Ga", 0.5, 0.5, 0.2681], ["Ga", 0.75, 0.75, 0.2681], ["Sb", 0.125, 0.375, 0.2234], ["Sb", 0.375, 0.125, 0.2234], ["Sb", 0.125, 0.875, 0.2234], ["Sb", 0.375, 0.625, 0.2234], ["Sb", 0.625, 0.375, 0.2234], ["Sb", 0.875, 0.125, 0.2234], ["Sb", 0.625, 0.875, 0.2234], ["Sb", 0.875, 0.625, 0.2234], ["Ga", 0.0, 0.25, 0.1787], ["Ga", 0.25, 0.0, 0.1787], ["Ga", 0.0, 0.75, 0.1787], ["Ga", 0.25, 0.5, 0.1787], ["Ga", 0.5, 0.25, 0.1787], ["Ga", 0.75, 0.0, 0.1787], ["Ga", 0.5, 0.75, 0.1787], ["Ga", 0.75, 0.5, 0.1787], ["Sb", 0.125, 0.125, 0.1341], ["Sb", 0.375, 0.375, 0.1341], ["Sb", 0.125, 0.625, 0.1341], ["Sb", 0.375, 0.875, 0.1341], ["Sb", 0.625, 0.125, 0.1341], ["Sb", 0.875, 0.375, 0.1341], ["Sb", 0.625, 0.625, 0.1341], ["Sb", 0.875, 0.875, 0.1341], ["Ga", 0.9988, 0.0021, 0.0882], ["Ga", 0.2433, 0.259, 0.0884], ["Ga", 0.0001, 0.4958, 0.0889], ["Ga", 0.2546, 0.75, 0.0905], ["Ga", 0.4962, 0.9985, 0.0894], ["Ga", 0.7617, 0.2424, 0.0869], ["Ga", 0.4966, 0.5076, 0.0878], ["Ga", 0.7446, 0.7519, 0.0885], ["Sb", 0.1243, 0.3809, 0.0403], ["Sb", 0.3625, 0.1216, 0.0471], ["Sb", 0.1429, 0.8876, 0.0472], ["Sb", 0.3716, 0.6379, 0.0406], ["Sb", 0.6275, 0.3759, 0.0463], ["Sb", 0.8873, 0.119, 0.0378], ["Sb", 0.6065, 0.8646, 0.0444], ["Sb", 0.8787, 0.6272, 0.0453], ["Ga", 0.0514, 0.2193, 0.992], ["Ga", 0.2297, 0.9836, 0.9838], ["Ga", 0.0397, 0.7336, 0.0069], ["Ga", 0.1847, 0.5775, 0.0081], ["Ga", 0.5192, 0.218, 0.0103], ["Ga", 0.7193, 0.0059, 0.0042], ["Ga", 0.4402, 0.7899, 0.9889], ["Ga", 0.771, 0.4816, 0.0024], ["Al", 0.3356, 0.7294, 0.8856], ["Al", 0.7172, 0.5289, 0.8158], ["N", 0.0884, 0.352, 0.5968], ["Al", 0.7975, 0.3081, 0.5392], ["N", 0.6442, 0.0856, 0.4753], ["N", 0.4958, 0.5968, 0.7328], ["Al", 0.9822, 0.8714, 0.8331], ["Si", 0.0345, 0.1412, 0.7037], ["N", 0.9973, 0.2259, 0.6636], ["N", 0.896, 0.4315, 0.549], ["N", 0.207, 0.8621, 0.8044], ["Al", 0.3622, 0.2805, 0.5962], ["O", 0.6635, 0.64, 0.5364], ["N", 0.8363, 0.5573, 0.6967], ["O", 0.3239, 0.0951, 0.9159], ["Si", 0.7265, 0.0976, 0.5857], ["O", 0.0988, 0.0683, 0.4614], ["Al", 0.4027, 0.6606, 0.5138], ["N", 0.8872, 0.2475, 0.583], ["N", 0.7227, 0.2224, 0.9187], ["Al", 0.9993, 0.5088, 0.874], ["Al", 0.827, 0.5485, 0.6418], ["Al", 0.9378, 0.0907, 0.7884], ["Si", 0.5949, 0.6492, 0.6174], ["Al", 0.5623, 0.1526, 0.7874], ["N", 0.5732, 0.048, 0.9156], ["Al", 0.2434, 0.0312, 0.5764], ["N", 0.374, 0.4264, 0.695], ["N", 0.5115, 0.4763, 0.9121], ["Si", 0.1505, 0.7681, 0.8351], ["Al", 0.9959, 0.5808, 0.6887], ["Al", 0.3885, 0.9041, 0.52], ["Si", 0.9765, 0.3665, 0.6777], ["Al", 0.5429, 0.506, 0.7725], ["Al", 0.2177, 0.9528, 0.8823], ["Al", 0.4004, 0.7993, 0.5959], ["O", 0.5787, 0.4877, 0.8226], ["N", 0.6211, 0.3953, 0.7047], ["Si", 0.4502, 0.3731, 0.9362], ["O", 0.4296, 0.8215, 0.7868], ["Si", 0.1803, 0.5184, 0.5013], ["Si", 0.3918, 0.3305, 0.7971], ["Si", 0.9578, 0.2669, 0.7508], ["O", 0.3227, 0.3911, 0.938], ["Al", 0.2352, 0.468, 0.6739], ["Al", 0.4736, 0.453, 0.8589], ["Al", 0.1345, 0.876, 0.5146], ["Al", 0.6003, 0.0648, 0.5257], ["N", 0.4556, 0.2821, 0.5215], ["Si", 0.7717, 0.6405, 0.73], ["O", 0.3122, 0.1996, 0.7231], ["N", 0.1413, 0.7286, 0.6573], ["Al", 0.7573, 0.768, 0.7985], ["Si", 0.557, 0.7013, 0.7085], ["N", 0.5126, 0.8359, 0.715], ["N", 0.3761, 0.9246, 0.9728], ["Al", 0.7442, 0.2568, 0.8007], ["N", 0.8507, 0.7102, 0.762], ["N", 0.6368, 0.8663, 0.7991], ["O", 0.9526, 0.6278, 0.6391], ["O", 0.3462, 0.9969, 0.6955], ["Al", 0.9754, 0.1275, 0.5702], ["O", 0.894, 0.8459, 0.9046], ["O", 0.4408, 0.3177, 0.8417], ["Al", 0.2354, 0.2008, 0.8499], ["Al", 0.8165, 0.7468, 0.8718], ["Si", 0.6167, 0.1727, 0.9464], ["Si", 0.2677, 0.6683, 0.6514], ["Si", 0.6199, 0.9004, 0.6091], ["O", 0.8178, 0.2629, 0.4931], ["Al", 0.4229, 0.0935, 0.7237], ["N", 0.6905, 0.2176, 0.7512], ["Al", 0.7381, 0.9627, 0.8243], ["N", 0.5138, 0.552, 0.5949], ["N", 0.556, 0.7794, 0.6034], ["O", 0.5671, 0.9649, 0.6482], ["N", 0.3378, 0.4204, 0.5688], ["N", 0.151, 0.5482, 0.5494], ["Si", 0.1332, 0.1152, 0.5029], ["Si", 0.4642, 0.6143, 0.9202], ["Al", 0.416, 0.9868, 0.925], ["O", 0.6221, 0.6501, 0.458], ["Al", 0.1889, 0.4539, 0.5868], ["Si", 0.8558, 0.8193, 0.9502], ["Al", 0.1337, 0.2332, 0.6265], ["N", 0.4989, 0.0327, 0.7645], ["N", 0.2064, 0.0568, 0.7621], ["Si", 0.1967, 0.1269, 0.9297], ["Al", 0.8499, 0.2411, 0.6341], ["N", 0.0937, 0.2377, 0.738], ["N", 0.1116, 0.0921, 0.603], ["Al", 0.7714, 0.0926, 0.7383], ["N", 0.4743, 0.6717, 0.8722], ["Al", 0.021, 0.7487, 0.6295], ["O", 0.9852, 0.4701, 0.8226], ["O", 0.9977, 0.8724, 0.4934], ["N", 0.2478, 0.6473, 0.4953], ["O", 0.7529, 0.799, 0.4851], ["N", 0.0816, 0.4556, 0.6816], ["N", 0.705, 0.0162, 0.7027], ["N", 0.0965, 0.0277, 0.6878], ["O", 0.7443, 0.0146, 0.8743], ["Si", 0.9538, 0.3717, 0.5881], ["Al", 0.8465, 0.3146, 0.9269], ["Al", 0.6593, 0.8831, 0.6899], ["N", 0.8107, 0.4586, 0.9498], ["Al", 0.2989, 0.7904, 0.7732], ["N", 0.8992, 0.6479, 0.527], ["Si", 0.579, 0.2766, 0.7263], ["Si", 0.8514, 0.9026, 0.5988], ["O", 0.343, 0.8798, 0.8921], ["Al", 0.788, 0.671, 0.5643], ["N", 0.7285, 0.6138, 0.6109], ["Al", 0.6207, 0.0931, 0.6683], ["Si", 0.2174, 0.196, 0.7584], ["N", 0.9844, 0.2791, 0.9479], ["Al", 0.04, 0.8805, 0.921], ["O", 0.8047, 0.0408, 0.7874], ["Si", 0.0609, 0.3256, 0.909], ["Al", 0.6224, 0.7376, 0.5007], ["O", 0.3281, 0.4835, 0.8603], ["Si", 0.3714, 0.1639, 0.5203], ["O", 0.0286, 0.9958, 0.8076], ["N", 0.9834, 0.8243, 0.9679], ["O", 0.647, 0.3924, 0.5481], ["O", 0.0538, 0.5118, 0.4849], ["Si", 0.1683, 0.718, 0.7073], ["O", 0.5525, 0.623, 0.665], ["N", 0.2703, 0.4159, 0.4894], ["N", 0.447, 0.0479, 0.509], ["N", 0.6346, 0.1273, 0.9921], ["N", 0.049, 0.6754, 0.7274], ["Si", 0.9138, 0.3626, 0.8322], ["N", 0.9329, 0.3475, 0.8805], ["Si", 0.5249, 0.8958, 0.7689], ["N", 0.6903, 0.7372, 0.7097], ["N", 0.8965, 0.612, 0.8888], ["Si", 0.9216, 0.5221, 0.5124], ["N", 0.9707, 0.8827, 0.6244], ["Al", 0.5866, 0.5243, 0.5479], ["N", 0.6729, 0.1904, 0.5524], ["Si", 0.5692, 0.2834, 0.5564], ["O", 0.8592, 0.4796, 0.4732], ["Si", 0.2092, 0.6721, 0.5453], ["O", 0.2869, 0.6463, 0.7746], ["Al", 0.8812, 0.7923, 0.5137], ["N", 0.4914, 0.2761, 0.7667], ["O", 0.7431, 0.8837, 0.6305], ["N", 0.7869, 0.6949, 0.952], ["N", 0.4811, 0.7861, 0.5078], ["N", 0.6539, 0.1692, 0.8281], ["Si", 0.983, 0.7036, 0.7685], ["N", 0.1845, 0.142, 0.9797], ["N", 0.7183, 0.6659, 0.8366], ["N", 0.5091, 0.2632, 0.9542], ["N", 0.0959, 0.853, 0.871], ["N", 0.7403, 0.9091, 0.9556], ["Al", 0.3071, 0.5725, 0.8202], ["N", 0.3612, 0.7664, 0.6464], ["N", 0.5268, 0.6965, 0.9552], ["N", 0.1439, 0.9899, 0.9285], ["N", 0.6327, 0.9971, 0.574], ["N", 0.2519, 0.1849, 0.4964], ["N", 0.8391, 0.8529, 0.8315], ["N", 0.2713, 0.5447, 0.6253], ["O", 0.2646, 0.8652, 0.4895], ["N", 0.113, 0.457, 0.9028], ["Si", 0.8362, 0.5807, 0.9305], ["N", 0.3394, 0.9168, 0.5719], ["N", 0.6618, 0.819, 0.8929], ["Si", 0.6795, 0.9483, 0.9107], ["Al", 0.6532, 0.7595, 0.944], ["N", 0.2763, 0.2753, 0.6404], ["N", 0.2204, 0.0571, 0.8442], ["N", 0.4726, 0.5188, 0.509], ["N", 0.8961, 0.3565, 0.7209], ["O", 0.3261, 0.1567, 0.5676], ["N", 0.3412, 0.6687, 0.5658], ["N", 0.8848, 0.3984, 0.6378], ["Al", 0.2107, 0.9765, 0.717], ["N", 0.8255, 0.8168, 0.5629], ["Si", 0.3831, 0.408, 0.5193], ["O", 0.5054, 0.2778, 0.5977], ["Al", 0.6706, 0.1421, 0.878], ["O", 0.7214, 0.158, 0.6327], ["Al", 0.3481, 0.5522, 0.739], ["O", 0.7808, 0.3915, 0.822], ["Al", 0.2585, 0.4981, 0.9077], ["Al", 0.3692, 0.2783, 0.6833], ["Al", 0.5928, 0.7412, 0.8535], ["O", 0.0328, 0.1668, 0.5262], ["N", 0.3249, 0.6255, 0.9265], ["Al", 0.3778, 0.8548, 0.6891], ["N", 0.923, 0.1301, 0.7353], ["N", 0.2663, 0.2601, 0.7995], ["N", 0.9149, 0.2487, 0.7995], ["O", 0.1644, 0.0086, 0.532], ["Al", 0.057, 0.9942, 0.6383], ["N", 0.5122, 0.1878, 0.6919], ["N", 0.0308, 0.7372, 0.8109], ["Al", 0.7632, 0.4358, 0.7218], ["N", 0.3873, 0.469, 0.7845], ["N", 0.1589, 0.2284, 0.896], ["N", 0.8557, 0.0396, 0.5851], ["Al", 0.5112, 0.4908, 0.6903], ["N", 0.2365, 0.6752, 0.8501], ["N", 0.2468, 0.827, 0.7225], ["N", 0.2592, 0.6108, 0.6989], ["Si", 0.3772, 0.5463, 0.5907], ["N", 0.7082, 0.5363, 0.7608], ["Si", 0.1776, 0.9947, 0.8044], ["O", 0.1345, 0.7778, 0.5523]]}, "definitions": "The barrier for holes is the channel's valence edge less the insulator's, and that for electrons is the insulator's conduction edge less the channel's. By our own rule, the glass's valence edge passes over one filled level for every 20 anions, which in oxides usually puts it 0.2 to 0.7 eV under the highest, and with nitrogen can put it further. Its conduction edge passes over up to as many empty levels that are spread over fewer than ten atoms.", "run_times": ["r²SCAN and HSE06 on the channel's crystal in our DFT code (8 atoms): 64 s on 16 vCPUs (AMD EPYC).", "melt, quench and vibrations of the glass with PET-MAD, 6 runs (131 atoms): 1,250 to 4,583 s each on 4 vCPUs (AMD EPYC, Intel Xeon).", "r²SCAN relaxation of the glass in our DFT code, 6 runs (131 atoms): 103 to 404 s each on 16 vCPUs (AMD EPYC, Intel Xeon).", "levels of the glass in our DFT code, once with HSE06 and twice with dielectric-dependent PBE0, 6 runs (131 atoms): 139 to 274 s each on 16 vCPUs (AMD EPYC).", "melt and quench of the insulator on the channel with PET-MAD, 10 runs (300 atoms): 1,327 to 4,661 s each on 16 vCPUs (AMD EPYC).", "r²SCAN relaxation of the stack in our DFT code, 10 runs (300 atoms): 220 to 861 s each on 16 vCPUs (AMD EPYC, Intel Xeon)."]}